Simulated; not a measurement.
{"subject": "A step of wet etching: the Si–Si bond of SiH₂–Si on an edge of a ten-atom cage cut from silicon and capped with H, as on a (100) face, attacked in water by peracetic acid with HF, as an oxidant, with 3 further water molecules", "context": "The cluster is a free molecule that stands for one site of silicon, with no lattice to hold it. The etchant is met in mixtures of HF, H₂O₂ and acetic acid. Clusters and etchants are crossed systematically, so this needn't be a workable etch, and one step's rate isn't a film's etch rate.", "cluster_smiles": "[SiH2]1[SiH]2[SiH2][SiH]3[SiH2][SiH]1[SiH2][SiH:2]([SiH2]2)[SiH2:1]3", "etchant_smiles": "[OH:3][O:4]C(C)=O.F", "numbered_atoms": "1 is the centre, 2 leaves it, and 3 or an atom like it attacks, and parts from 4. Protons on N, O, S and halogens are free to move, so the names are of the starting forms.", "total_charge": 0, "method": {"search": "A learned potential (OrbMol-v2), with a correction for the solvent that we fitted to DFT, searched at random for the complexes, intermediates and saddles, with protons passing directly or by way of the other molecules. It kept only paths on which the named etchant breaks the named bond, though a water may bind the centre too, and which leave the cluster's other bonds whole. So an attack by another of the molecules, on another bond or on a capping group may be faster. Most of that search ran on a quicker network that we taught to copy the potential, which then refined the lowest. All structures are closed shells, so no path by way of radicals, or of the solid's own electrons and holes, was searched.", "structures_and_vibrations": "B3LYP-D4 in PySCF, in a C-PCM continuum of water with SMD's radii (but at least 2 Å for metals), then converged the lowest candidates, followed each saddle downhill to both its ends by relaxations in short steps, and gave the vibrations, by differences of its forces. Its basis is def2-SVP on H to F, and def2-TZVP on heavier atoms without the main groups' f functions, with diffuse functions on N, chalcogens and halogens. Every structure, vibration and energy here is from DFT or beyond. ", "energies": "Final energies are single points by PySCF, in the def2-TZVPD basis with density fitting, in SMD's continuum of water at 25 °C, with SMD18's radii for Br and I and at least 2 Å for each metal. Elements past Kr have def2's scalar-relativistic core potentials, and there is no other relativity, no spin–orbit coupling and no counterpoise correction. The second continuum is C-PCM, with 1.2 times the van der Waals radii (1.32 Å for H, and at least 2.4 Å for metals) and no surface tensions. The values in a vacuum are on the same structures. There most ions with two or more negative charges don't bind their last electrons, which only the basis holds in. CCSD(T) is a composite estimate of its basis limit in a vacuum, with ωB97M-V's solvation energy added: Hartree–Fock in quadruple zeta, MP2's correlation extrapolated from triple and quadruple zeta (both by PySCF), and Psi4's DLPNO-CCSD(T) less its local MP2 in triple zeta, with its normal cut-offs, but for a tight one on pairs and looser ones on triples. The bases are jun-cc-pV(n+d)Z for H, B to F and Al to Cl, cc-pwCVnZ for the d block, and aug-cc-pwCVnZ less its highest diffuse shell for the heavier p block, with core potentials from Cu on. The d block's outer cores and the heavier p block's d shells are correlated, and other cores are frozen. On 14 small reactions of ours, the local approximation was 0.014 eV (0.6% of their mean size) from canonical CCSD(T) on average, and at most 0.04 eV (3%), and bound every complex a little too weakly.", "charges_and_bond_orders": "Charges, Wiberg's bond orders (both in intrinsic atomic orbitals) and frontier levels are ωB97M-V's in SMD. Atoms are numbered by their lines in that point's own structure, and angles are in degrees.", "free_energies": "A free energy adds to each method's energy the zero-point and thermal terms of a rigid rotor and harmonic oscillator, with Grimme's free-rotor entropy for soft modes, at 1 mol/L. Each state is the lowest arrangement that was found for it, with no symmetry number or entropy of conformers, so values are for one bond. Changes of conformer and of hydrogen bonds, the moves of protons away from an intermediate's centre or within the reactants' and products' complexes, and a metal's uptake of water are all taken to be fast.", "barriers_and_rates": "The barrier is the largest rise in free energy along the path, from the separate reactants, their complex, or any intermediate that is reached before that rise's top. B3LYP-D4, with estimated thermal terms, judges which minima off the path are so reached. But where such a minimum seemed deep enough to raise the barrier, and its way in lay within about 30 kJ/mol of that top, ωB97M-V at 25 °C settles it for all methods. Every method's barrier is along the path that is lowest by ωB97M-V, which needn't be its own lowest. Rates are Eyring's, with no tunnelling or recrossing. The continuum is that of pure water at 25 °C at every temperature, which is a rough stand-in for a hot or concentrated bath, and its own entropy is counted in the energy. Bringing molecules together costs a gas's entropy here, so a barrier from the separate reactants probably grows too fast with temperature, by roughly 15 kJ/mol in 100 K, and these rates give no reliable activation energy."}, "known_errors": "These calculations missed their check against measurements, in every method. On 31 measured rates of molecules in water, ωB97M-V's barriers are 13 kJ/mol (17%) off on average, which is over a hundredfold in rate. It orders 49 of 53 clearly different pairs of molecules' rates rightly, but its differences are about as far off as the measured ones are large. Against 19 etch rates of Si, Ge and their compounds, each taken as one site's barrier, it's 27 kJ/mol (30%) off, and orders only 16 of 21 clear pairs rightly, so it doesn't predict selectivities. Its 22 activation energies are 30 kJ/mol (51%) too low on average. No molecule tested an oxidation, fluoride's attack on Si, or any bond of Si or Ge but Si–O, and nothing tested HfO₂, ZrO₂, a low-k film or any III–V compound but AlN. For Si–Si and Si–H bonds, ωB97M-V's barriers are 4 kJ/mol (5%) off on average against five etch rates of silicon, in baths with no oxidant. In our oxidations by peroxides, ωB97M-V is on average 14 kJ/mol (about 12% of the barrier) above CCSD(T) at 100 highest saddles whose O–O is over 1.7 Å, by up to 49, but on average level with it at 292 shorter ones. So a barrier with a long O–O is probably too high, and its choice between two mechanisms with unlike O–O lengths is unreliable. The products' complex is the lowest oxidised form that was found, which may lie further steps beyond the last saddle. In our own tests, three new searches in place of the one, with an earlier and less thorough way of following them up, moved 102 barriers by 4 kJ/mol (6%) on average, 13 of them by over 10, and by at most 26. Converging and vibrating the structures again in a triple-zeta basis on every atom moved 21 smaller cases' barriers by 1.2 kJ/mol (1.4%) on average, and by at most 4. The forces leave out the grid's response. Adding it, on a finer grid, moved 34 structures' free energies by 0.3 kJ/mol on average (0.4% of a typical barrier), and by at most 3.", "separate_reactants": {"about": "The zero of every level is the cluster alone at 1 mol/L, and the etchant together with its waters at 1 mol/L, each in the continuum. That leaves out the coming together of C₂H₄O₃ and HF from a dilute bath, whose free energy is +7 kJ/mol by ωB97M-V at 1 mol/L, from three waters round each.", "cluster": {"centre": "Si10", "centre's_charge": 0.24, "centre's_neighbours": [{"atoms": "Si10–Si8", "group": "SiH(Si)(Si), which leaves", "length_ang": 2.347, "bond_order": 0.99, "charge": 0.03}, {"atoms": "Si10–Si4", "group": "SiH(Si)(Si)", "length_ang": 2.348, "bond_order": 0.99, "charge": 0.03, "angle_from_the_leaving_atom": 110}, {"atoms": "Si10–H25", "group": "H", "length_ang": 1.49, "bond_order": 0.96, "charge": -0.1, "angle_from_the_leaving_atom": 110}, {"atoms": "Si10–H26", "group": "H", "length_ang": 1.49, "bond_order": 0.96, "charge": -0.1, "angle_from_the_leaving_atom": 110}], "highest_filled_eV": -9.508, "lowest_empty_eV": 0.382}, "etchant_with_its_waters": {"molecules": "C₂H₄O₃ + HF + 3 H₂O", "highest_filled_eV": -11.069}}, "mechanism": "oxidation in several steps", "lowest_path_found": [{"point": "the reactants' complex", "molecules": "Si₁₀H₁₆ + C₂H₄O₃ + HF + 3 H₂O", "free_energy_at_25_C_kJ_per_mol": {"ωB97M-V": 23.2, "PBE0-D3(BJ)": 20.3, "r²SCAN-D4": 27.4, "LC-ωPBE-D3(BJ)": 18.4, "ωB97M-V in C-PCM": 35.3}, "energy_without_thermal_terms_by_ωB97M-V_kJ_per_mol": -31.2, "centre": "Si10", "centre's_charge": 0.24, "centre's_neighbours": [{"atoms": "Si10–Si8", "group": "SiH(Si)(Si), which leaves", "length_ang": 2.347, "bond_order": 0.99, "charge": 0.04}, {"atoms": "Si10–Si4", "group": "SiH(Si)(Si)", "length_ang": 2.348, "bond_order": 0.99, "charge": 0.03, "angle_from_the_leaving_atom": 110}, {"atoms": "Si10–H34", "group": "H", "length_ang": 1.489, "bond_order": 0.96, "charge": -0.1, "angle_from_the_leaving_atom": 110}, {"atoms": "Si10–H35", "group": "H", "length_ang": 1.491, "bond_order": 0.96, "charge": -0.11, "angle_from_the_leaving_atom": 109}]}, {"point": "saddle 1", "what": "Between the two ends of its descents, Si10–O11 forms.", "unstable_mode_per_cm": "84i", "that_mode_mostly_changes": ["Si10–O11"], "free_energy_at_25_C_kJ_per_mol": {"ωB97M-V": 111.3, "PBE0-D3(BJ)": 111.0, "r²SCAN-D4": 110.1, "LC-ωPBE-D3(BJ)": 116.0, "ωB97M-V in C-PCM": 129.4}, "energy_without_thermal_terms_by_ωB97M-V_kJ_per_mol": 56.5, "centre": "Si10", "centre's_charge": 0.36, "centre's_neighbours": [{"atoms": "Si10–Si8", "group": "SiH(Si)(Si), which leaves", "length_ang": 2.347, "bond_order": 0.97, "charge": 0.03}, {"atoms": "Si10–Si4", "group": "SiH(Si)(Si)", "length_ang": 2.395, "bond_order": 0.9, "charge": -0.03, "angle_from_the_leaving_atom": 104}, {"atoms": "Si10–O11", "group": "O(O)", "length_ang": 2.432, "bond_order": 0.13, "charge": -0.63, "hydrogen_bonds_accepted": 0, "angle_from_the_leaving_atom": 78}, {"atoms": "Si10–H34", "group": "H", "length_ang": 1.483, "bond_order": 0.94, "charge": -0.13, "angle_from_the_leaving_atom": 120}, {"atoms": "Si10–H35", "group": "H", "length_ang": 1.485, "bond_order": 0.94, "charge": -0.12, "angle_from_the_leaving_atom": 115}], "other_imaginary_modes_counted_as_real_per_cm": ["13i"]}, {"point": "intermediate 1", "what": "an adduct", "molecules": "Si₁₀C₂H₁₉O₃⁻ + HF + H₃O⁺ + 2 H₂O", "free_energy_at_25_C_kJ_per_mol": {"ωB97M-V": 98.7, "PBE0-D3(BJ)": 97.1, "r²SCAN-D4": 93.4, "LC-ωPBE-D3(BJ)": 109.2, "ωB97M-V in C-PCM": 112.8}, "energy_without_thermal_terms_by_ωB97M-V_kJ_per_mol": 43.3, "centre": "Si10", "centre's_charge": 0.52, "centre's_neighbours": [{"atoms": "Si10–Si8", "group": "SiH(Si)(Si), which leaves", "length_ang": 2.374, "bond_order": 0.91, "charge": -0.0}, {"atoms": "Si10–Si4", "group": "SiH(Si)(Si)", "length_ang": 2.476, "bond_order": 0.77, "charge": -0.1, "angle_from_the_leaving_atom": 98}, {"atoms": "Si10–O11", "group": "O(O)", "length_ang": 1.94, "bond_order": 0.34, "charge": -0.56, "hydrogen_bonds_accepted": 0, "angle_from_the_leaving_atom": 82}, {"atoms": "Si10–H34", "group": "H", "length_ang": 1.496, "bond_order": 0.89, "charge": -0.17, "angle_from_the_leaving_atom": 125}, {"atoms": "Si10–H35", "group": "H", "length_ang": 1.493, "bond_order": 0.91, "charge": -0.16, "angle_from_the_leaving_atom": 119}]}, {"point": "saddle 2", "what": "Between the two ends of its descents, Si8–O11 forms, Si10–Si8 breaks and O11–O12 breaks.", "unstable_mode_per_cm": "437i", "that_mode_mostly_changes": ["O11–O12", "Si8–O11"], "free_energy_at_25_C_kJ_per_mol": {"ωB97M-V": 120.8, "PBE0-D3(BJ)": 110.5, "r²SCAN-D4": 90.3, "LC-ωPBE-D3(BJ)": 142.2, "ωB97M-V in C-PCM": 133.3}, "energy_without_thermal_terms_by_ωB97M-V_kJ_per_mol": 63.6, "centre": "Si10", "centre's_charge": 0.59, "centre's_neighbours": [{"atoms": "Si10–Si8", "group": "SiH(Si)(Si), which leaves", "length_ang": 2.435, "bond_order": 0.77, "charge": 0.01}, {"atoms": "Si10–Si4", "group": "SiH(Si)(Si)", "length_ang": 2.466, "bond_order": 0.77, "charge": -0.09, "angle_from_the_leaving_atom": 97}, {"atoms": "Si10–O11", "group": "O(O)", "length_ang": 1.811, "bond_order": 0.45, "charge": -0.55, "hydrogen_bonds_accepted": 0, "angle_from_the_leaving_atom": 73}, {"atoms": "Si10–H34", "group": "H", "length_ang": 1.502, "bond_order": 0.87, "charge": -0.18, "angle_from_the_leaving_atom": 127}, {"atoms": "Si10–H35", "group": "H", "length_ang": 1.496, "bond_order": 0.9, "charge": -0.17, "angle_from_the_leaving_atom": 121}], "other_changing_bonds": [{"atoms": "Si8–O11", "length_ang": 2.58, "bond_order": 0.13}, {"atoms": "O11–O12", "length_ang": 1.59, "bond_order": 0.78}]}, {"point": "the products' complex", "molecules": "Si₁₀H₁₆O + C₂H₄O₂ + HF + 3 H₂O", "free_energy_at_25_C_kJ_per_mol": {"ωB97M-V": -445.6, "PBE0-D3(BJ)": -422.8, "r²SCAN-D4": -427.4, "LC-ωPBE-D3(BJ)": -440.9, "ωB97M-V in C-PCM": -440.1}, "energy_without_thermal_terms_by_ωB97M-V_kJ_per_mol": -504.8, "centre": "Si10", "centre's_charge": 0.84, "centre's_neighbours": [{"atoms": "Si10–Si8", "group": "SiH(O)(Si)(Si), which leaves", "length_ang": 3.138, "bond_order": 0, "charge": 0.66}, {"atoms": "Si10–Si4", "group": "SiH(Si)(Si)", "length_ang": 2.348, "bond_order": 0.95, "charge": -0.01}, {"atoms": "Si10–O11", "group": "O(Si)", "length_ang": 1.669, "bond_order": 0.7, "charge": -0.98, "hydrogen_bonds_accepted": 1}, {"atoms": "Si10–H34", "group": "H", "length_ang": 1.485, "bond_order": 0.92, "charge": -0.15}, {"atoms": "Si10–H35", "group": "H", "length_ang": 1.481, "bond_order": 0.93, "charge": -0.13}]}], "barrier": {"at_25_C_kJ_per_mol": {"ωB97M-V": 120.8, "PBE0-D3(BJ)": 111.0, "r²SCAN-D4": 110.1, "LC-ωPBE-D3(BJ)": 142.2, "ωB97M-V in C-PCM": 133.3}, "range_over_the_methods_kJ_per_mol": 32.1, "that_range_as_percent_of_ωB97M-V's_barrier": 27, "by_ωB97M-V_it_runs": "from the separate reactants to saddle 2", "its_parts_by_ωB97M-V_kJ_per_mol": {"energy_in_a_vacuum": 84.6, "the_continuum": -21.0, "zero_point_energy": 1.7, "thermal_enthalpy": 2.0, "minus_T_times_entropy": 53.5}, "the_same_rise_by_the_structures'_B3LYP-D4_kJ_per_mol": 122.4}, "rates": [{"celsius": 25, "barrier_by_ωB97M-V_kJ_per_mol": 120.8, "log10_of_the_rate_per_second_with_1_mol_per_L_of_etchant_with_its_parts_together": {"ωB97M-V": -8.4, "PBE0-D3(BJ)": -6.7, "r²SCAN-D4": -6.5, "LC-ωPBE-D3(BJ)": -12.1, "ωB97M-V in C-PCM": -10.6}}, {"celsius": 80, "barrier_by_ωB97M-V_kJ_per_mol": 131.2, "log10_of_the_rate_per_second_with_1_mol_per_L_of_etchant_with_its_parts_together": {"ωB97M-V": -6.5, "PBE0-D3(BJ)": -5.0, "r²SCAN-D4": -4.9, "LC-ωPBE-D3(BJ)": -9.7, "ωB97M-V in C-PCM": -8.4}}], "another_path": {"mechanism": "oxidation in one step", "points": ["the reactants' complex", {"point": "saddle 3", "what": "Between the two ends of its descents, Si8–O11 forms, Si10–O11 forms, Si10–Si8 breaks, O11–O12 breaks and H45 moves from O11 to O12.", "unstable_mode_per_cm": "489i", "that_mode_mostly_changes": ["O11–O12", "Si8–O11", "Si10–O11"], "free_energy_at_25_C_kJ_per_mol": {"ωB97M-V": 121.1, "PBE0-D3(BJ)": 107.2, "r²SCAN-D4": 84.8, "LC-ωPBE-D3(BJ)": 138.8, "ωB97M-V in C-PCM": 134.8}, "energy_without_thermal_terms_by_ωB97M-V_kJ_per_mol": 71.1, "centre": "Si10", "centre's_charge": 0.56, "centre's_neighbours": [{"atoms": "Si10–Si8", "group": "SiH(Si)(Si), which leaves", "length_ang": 2.445, "bond_order": 0.77, "charge": 0.01}, {"atoms": "Si10–Si4", "group": "SiH(Si)(Si)", "length_ang": 2.453, "bond_order": 0.79, "charge": -0.07, "angle_from_the_leaving_atom": 97}, {"atoms": "Si10–O11", "group": "O(O)", "length_ang": 1.846, "bond_order": 0.42, "charge": -0.52, "hydrogen_bonds_accepted": 1, "angle_from_the_leaving_atom": 72}, {"atoms": "Si10–H34", "group": "H", "length_ang": 1.498, "bond_order": 0.89, "charge": -0.17, "angle_from_the_leaving_atom": 126}, {"atoms": "Si10–H35", "group": "H", "length_ang": 1.492, "bond_order": 0.91, "charge": -0.16, "angle_from_the_leaving_atom": 119}], "other_changing_bonds": [{"atoms": "Si8–O11", "length_ang": 2.577, "bond_order": 0.14}, {"atoms": "O11–O12", "length_ang": 1.616, "bond_order": 0.77}]}, "the products' complex"], "barrier_at_25_C_kJ_per_mol": {"ωB97M-V": 121.1, "PBE0-D3(BJ)": 107.2, "r²SCAN-D4": 84.8, "LC-ωPBE-D3(BJ)": 138.8, "ωB97M-V in C-PCM": 134.8}}, "net_reaction": {"about": "That bond's reaction with the neutral reagent, between separate molecules in the continuum with no explicit water, each at 1 mol/L but for water, which is pure. The path's own products may differ from these, as by taking up water. Against eight measured equilibria, ωB97M-V's net reactions are 28 kJ/mol (109%) too favourable for the four in which HF replaces a borate's OH, and 6 (47%) off on average for the rest.", "smiles": "CC(=O)OO + [SiH2]1[SiH]2[SiH2][SiH]3[SiH2][SiH]1[SiH2][SiH]([SiH2]2)[SiH2]3 >> CC(=O)O + O1[SiH2][SiH]2[SiH2][SiH]3[SiH2][SiH]1[SiH2][SiH]([SiH2]2)[SiH2]3", "free_energy_at_25_C_kJ_per_mol": {"ωB97M-V": -466.8, "PBE0-D3(BJ)": -439.4, "r²SCAN-D4": -446.8, "LC-ωPBE-D3(BJ)": -456.5, "CCSD(T)": -468.9, "ωB97M-V in C-PCM": -466.9}, "energy_without_thermal_terms_by_ωB97M-V_kJ_per_mol": -472.1}, "starts_in_the_search": 6596, "series": ["A bond on an edge of a ten-atom cage cut from silicon and capped with H, as on a (100) face, in which what changes is the centre's groups", "Si–Si bonds of a centre with H in cages cut from silicon, in which what changes is the site", "MH₂–M′ in a ten-atom cage, as on a (100) face, in which what changes is the elements", "SiH₂–Si on an edge of a ten-atom cage cut from silicon and capped with H, as on a (100) face with each etchant"], "structures_ang": {"the separate cluster": ["Si 2.608 -0.470 -0.555", "Si 1.339 -1.629 1.045", "Si -0.480 -2.666 -0.016", "Si -1.821 -1.046 -1.058", "Si -0.543 0.114 -2.649", "Si 1.279 1.159 -1.601", "Si 0.479 2.664 0.014", "Si -0.793 1.516 1.619", "Si 0.545 -0.113 2.651", "Si -2.605 0.468 0.556", "H 3.126 -1.426 -1.574", "H 3.776 0.179 0.103", "H 2.189 -2.660 1.708", "H -1.287 -3.418 0.986", "H 0.016 -3.638 -1.030", "H -2.979 -1.706 -1.727", "H -0.052 -0.833 -3.688", "H -1.392 1.138 -3.322", "H 2.089 1.896 -2.615", "H -0.364 3.701 -0.643", "H 1.624 3.352 0.674", "H -1.299 2.478 2.642", "H -0.253 -0.840 3.678", "H 1.694 0.539 3.339", "H -3.433 -0.253 1.562", "H -3.466 1.494 -0.097"], "the reactants' complex": ["Si 0.194 -1.992 -3.509", "Si 1.830 -3.308 -2.459", "Si 0.788 -4.824 -0.999", "Si -0.442 -3.650 0.621", "Si -2.072 -2.339 -0.445", "Si -1.035 -0.813 -1.895", "Si 0.416 0.570 -0.677", "Si 2.051 -0.734 0.388", "Si 3.270 -1.920 -1.230", "Si 1.003 -2.254 1.836", "O -0.692 2.378 3.974", "O 0.535 2.401 3.239", "C 0.534 3.284 2.216", "C 1.888 3.358 1.582", "O -0.446 3.928 1.898", "F -3.516 1.636 0.593", "O -2.808 2.826 -1.367", "O -2.132 0.618 2.695", "O -0.804 4.486 -0.808", "H -0.719 -2.861 -4.304", "H 0.843 -1.034 -4.447", "H 2.609 -4.057 -3.488", "H -0.120 -5.722 -1.766", "H 1.817 -5.672 -0.335", "H -1.103 -4.616 1.547", "H -2.878 -1.610 0.572", "H -2.995 -3.218 -1.217", "H -2.071 0.024 -2.572", "H -0.355 1.333 0.337", "H 1.067 1.548 -1.591", "H 2.974 0.143 1.164", "H 3.953 -0.965 -2.147", "H 4.320 -2.745 -0.569", "H 2.023 -3.071 2.550", "H 0.220 -1.505 2.860", "H -1.049 5.414 -0.944", "H 2.478 2.455 1.776", "H 1.771 3.526 0.504", "H 2.411 4.227 2.015", "H -2.563 0.985 1.891", "H -3.182 2.135 -0.247", "H -2.508 2.218 -2.061", "H -1.242 1.690 3.466", "H -1.588 -0.120 2.380", "H -2.041 3.445 -1.182", "H -0.630 4.401 0.155"], "saddle 1": ["Si 3.171 -4.205 -0.432", "Si 3.713 -2.771 1.344", "Si 4.509 -0.753 0.452", "Si 2.793 0.271 -0.778", "Si 2.317 -1.146 -2.587", "Si 1.532 -3.203 -1.780", "Si -0.363 -2.810 -0.458", "Si 0.113 -1.321 1.294", "Si 1.781 -2.336 2.604", "Si 0.902 0.778 0.602", "O -0.998 1.391 1.992", "O -0.964 2.828 2.074", "C -1.876 3.445 1.375", "C -1.838 4.934 1.489", "O -2.709 2.832 0.683", "F -4.627 3.725 -0.548", "O -1.511 0.434 -2.473", "O -5.234 1.050 -1.117", "O -2.895 0.401 -0.306", "H 2.666 -5.507 0.091", "H 4.392 -4.491 -1.238", "H 4.745 -3.415 2.210", "H 5.716 -1.025 -0.382", "H 4.942 0.136 1.569", "H 3.361 1.534 -1.352", "H 1.269 -0.545 -3.463", "H 3.520 -1.372 -3.441", "H 1.181 -4.118 -2.907", "H -1.472 -2.296 -1.310", "H -0.829 -4.096 0.137", "H -1.114 -1.221 2.135", "H 2.130 -1.453 3.754", "H 1.260 -3.613 3.171", "H 0.097 1.590 -0.343", "H 1.577 1.581 1.654", "H -3.822 3.441 -0.034", "H -1.019 5.270 2.136", "H -1.725 5.362 0.481", "H -2.803 5.279 1.894", "H -5.960 0.713 -0.568", "H -1.220 -0.447 -2.761", "H -0.690 0.939 -2.353", "H -5.226 2.019 -0.975", "H -2.627 1.207 0.231", "H -3.858 0.596 -0.621", "H -2.307 0.387 -1.146"], "intermediate 1": ["Si 3.099 -4.249 -0.392", "Si 3.673 -2.809 1.370", "Si 4.519 -0.821 0.461", "Si 2.786 0.234 -0.719", "Si 2.381 -1.158 -2.566", "Si 1.532 -3.198 -1.786", "Si -0.369 -2.723 -0.501", "Si 0.091 -1.243 1.265", "Si 1.739 -2.279 2.588", "Si 0.838 0.924 0.646", "O -0.712 1.456 1.684", "O -0.758 2.904 1.817", "C -1.837 3.452 1.308", "C -1.896 4.934 1.487", "O -2.719 2.790 0.746", "F -4.851 3.582 -0.213", "O -1.411 0.567 -2.484", "O -5.267 0.946 -1.090", "O -2.873 0.405 -0.381", "H 2.532 -5.522 0.139", "H 4.322 -4.602 -1.169", "H 4.661 -3.484 2.264", "H 5.727 -1.133 -0.361", "H 4.991 0.043 1.586", "H 3.413 1.473 -1.302", "H 1.356 -0.556 -3.472", "H 3.587 -1.413 -3.409", "H 1.164 -4.116 -2.906", "H -1.448 -2.191 -1.380", "H -0.891 -3.986 0.101", "H -1.145 -1.238 2.106", "H 2.105 -1.392 3.731", "H 1.167 -3.525 3.177", "H 0.306 1.720 -0.504", "H 1.727 1.680 1.576", "H -3.983 3.343 0.192", "H -0.999 5.319 1.985", "H -2.014 5.399 0.496", "H -2.791 5.173 2.082", "H -5.942 0.476 -0.575", "H -1.116 -0.293 -2.827", "H -0.594 1.024 -2.222", "H -5.342 1.885 -0.823", "H -2.632 1.205 0.172", "H -3.850 0.561 -0.676", "H -2.280 0.433 -1.220"], "saddle 2": ["Si 2.966 -4.320 -0.261", "Si 3.597 -2.804 1.415", "Si 4.537 -0.914 0.400", "Si 2.853 0.129 -0.857", "Si 2.395 -1.334 -2.632", "Si 1.463 -3.286 -1.737", "Si -0.423 -2.613 -0.522", "Si 0.066 -1.091 1.204", "Si 1.686 -2.105 2.582", "Si 0.987 1.041 0.472", "O -0.475 1.417 1.474", "O -0.678 2.967 1.764", "C -1.842 3.410 1.402", "C -2.070 4.860 1.709", "O -2.705 2.703 0.851", "F -4.940 3.417 0.104", "O -1.239 0.748 -2.514", "O -5.192 0.965 -1.208", "O -2.792 0.449 -0.491", "H 2.328 -5.526 0.342", "H 4.174 -4.784 -1.001", "H 4.548 -3.468 2.356", "H 5.729 -1.317 -0.404", "H 5.032 0.002 1.470", "H 3.505 1.332 -1.482", "H 1.391 -0.737 -3.565", "H 3.598 -1.661 -3.454", "H 1.058 -4.252 -2.802", "H -1.436 -2.056 -1.460", "H -1.048 -3.805 0.125", "H -1.171 -1.099 2.041", "H 2.091 -1.159 3.663", "H 1.061 -3.282 3.255", "H 0.535 1.864 -0.701", "H 1.945 1.796 1.339", "H -4.031 3.196 0.435", "H -1.197 5.318 2.187", "H -2.306 5.379 0.768", "H -2.948 4.937 2.370", "H -5.853 0.382 -0.802", "H -0.904 -0.085 -2.885", "H -0.452 1.200 -2.161", "H -5.324 1.841 -0.789", "H -2.580 1.223 0.112", "H -3.764 0.596 -0.802", "H -2.174 0.526 -1.308"], "the products' complex": ["Si 3.391 -3.227 -0.047", "Si 3.059 -1.940 1.888", "Si 4.181 0.094 1.572", "Si 3.202 1.275 -0.200", "Si 3.167 0.000 -2.175", "Si 2.355 -2.186 -1.879", "Si 0.043 -2.214 -1.483", "Si -0.433 -0.876 0.383", "Si 0.764 -1.611 2.274", "Si 1.019 1.906 0.392", "O -0.056 0.703 -0.035", "O -3.647 1.536 0.586", "C -2.848 2.019 1.383", "C -2.574 1.467 2.750", "O -2.150 3.107 1.095", "F -2.406 3.685 -1.448", "O -4.500 -0.900 -0.362", "O -3.366 -0.193 -2.751", "O -1.528 1.641 -2.241", "H 2.819 -4.591 0.130", "H 4.853 -3.369 -0.291", "H 3.638 -2.644 3.069", "H 5.614 -0.185 1.278", "H 4.115 0.925 2.807", "H 3.976 2.527 -0.449", "H 2.346 0.702 -3.201", "H 4.560 -0.092 -2.696", "H 2.649 -2.958 -3.122", "H -0.707 -1.723 -2.671", "H -0.389 -3.611 -1.196", "H -1.879 -0.903 0.709", "H 0.560 -0.672 3.412", "H 0.152 -2.920 2.637", "H 0.907 2.153 1.852", "H 0.606 3.118 -0.352", "H -2.315 3.388 0.150", "H -3.124 0.532 2.903", "H -1.494 1.301 2.875", "H -2.880 2.210 3.504", "H -3.794 -0.503 -1.913", "H -4.252 -0.087 0.132", "H -5.469 -0.888 -0.399", "H -2.909 -0.972 -3.106", "H -2.241 0.955 -2.423", "H -2.024 2.743 -1.836", "H -0.993 1.279 -1.501"], "saddle 3": ["Si 2.159 -4.521 -0.223", "Si 2.737 -3.140 1.585", "Si 4.192 -1.466 0.835", "Si 3.000 -0.141 -0.689", "Si 2.621 -1.493 -2.568", "Si 1.195 -3.242 -1.939", "Si -0.749 -2.242 -1.101", "Si -0.324 -0.831 0.732", "Si 0.827 -2.044 2.390", "Si 1.046 1.100 0.123", "O -0.591 1.732 0.697", "O -0.694 3.341 0.810", "C -1.696 3.713 1.562", "C -1.789 5.206 1.721", "O -2.487 2.922 2.086", "F -4.376 3.645 3.505", "O -1.099 1.229 -3.302", "O -4.113 -0.243 -0.620", "O -2.436 1.636 -1.140", "H 1.199 -5.573 0.218", "H 3.378 -5.216 -0.726", "H 3.338 -3.965 2.675", "H 5.419 -2.077 0.247", "H 4.631 -0.654 2.008", "H 3.953 0.929 -1.145", "H 1.944 -0.711 -3.646", "H 3.878 -2.041 -3.157", "H 0.855 -4.127 -3.093", "H -1.430 -1.483 -2.187", "H -1.707 -3.290 -0.643", "H -1.676 -0.605 1.326", "H 1.216 -1.126 3.499", "H -0.129 -3.037 2.961", "H 0.978 1.852 -1.170", "H 1.811 1.820 1.183", "H -3.614 3.386 2.935", "H -2.783 5.529 1.375", "H -1.708 5.442 2.794", "H -1.006 5.731 1.162", "H -3.825 -0.695 0.190", "H -1.083 0.282 -3.518", "H -0.176 1.445 -3.082", "H -4.118 -0.935 -1.301", "H -3.094 0.871 -0.958", "H -1.737 1.636 -0.399", "H -1.936 1.450 -2.015"]}, "run_times": ["search by a learned potential (OrbMol-v2) plus a model of solvation (46 atoms): 1,969 s on 32 vCPUs (AMD EPYC).", "convergence of saddles, with the descents to their ends, by B3LYP-D4 in C-PCM water, in PySCF, 3 runs (46 atoms): 1,562 to 4,592 s each on 32 vCPUs (AMD EPYC).", "relaxation of the lowest candidates by B3LYP-D4 in C-PCM water, in PySCF, 3 runs (46 atoms): 1,619 to 2,369 s each on 32 vCPUs (AMD EPYC).", "vibrations by B3LYP-D4 in C-PCM water, in PySCF, 26 runs (26 to 46 atoms): 543 to 2,798 s each on 32 vCPUs (AMD EPYC, Intel Xeon).", "search by a learned potential (OrbMol-v2) plus a model of solvation, 3 runs (20 to 27 atoms): 37 to 1,059 s each on 16 vCPUs (AMD EPYC, Intel Xeon).", "relaxation of the lowest candidates by B3LYP-D4 in C-PCM water, in PySCF, 2 runs (26 to 27 atoms): 52 to 148 s each on 16 vCPUs (AMD EPYC, Intel Xeon).", "relaxation of the lowest candidates by B3LYP-D4 in C-PCM water, in PySCF, 3 runs (8 to 20 atoms): 30 to 468 s each on 4 vCPUs (AMD EPYC).", "vibrations by B3LYP-D4 in C-PCM water, in PySCF (20 atoms): 291 s on 16 vCPUs (AMD EPYC).", "search by a learned potential (OrbMol-v2) plus a model of solvation, 2 runs (8 to 9 atoms): 22 to 279 s each on 4 vCPUs (AMD EPYC).", "vibrations by B3LYP-D4 in C-PCM water, in PySCF, 2 runs (8 to 9 atoms): 50 to 58 s each on 4 vCPUs (AMD EPYC).", "def2-TZVPD single points in PySCF, in four functionals in SMD water, and in ωB97M-V also in C-PCM and a vacuum, 6 runs (46 atoms): 1,587 to 2,207 s each on 16 vCPUs (AMD EPYC, Intel Xeon).", "def2-TZVPD single points in PySCF, in four functionals in SMD water, and in ωB97M-V also in C-PCM and a vacuum, 4 runs (8 to 26 atoms): 44 to 874 s each on 4 vCPUs (AMD EPYC).", "def2-TZVPD single points in PySCF, in four functionals in SMD water, and in ωB97M-V also in C-PCM and a vacuum (27 atoms): 681 s on 8 vCPUs (Intel Xeon)."]}